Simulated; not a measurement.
{"material": "amorphous Si₆₅N₁₈C₁₇ at 2.502 g/cm³", "nominal_atomic_percent": {"C": 17.0, "N": 18.0, "Si": 65.0}, "how_its_cells_were_made": "Learned potentials (NEPs) cooled 6 melts of about 100 atoms (starting temperature 3300 to 3700 K) at 7.3 to 31 K/ps, at the stated density. Of several coolings of each, the amorphous one of lowest energy was annealed by the learned potential PET-MAD. The amorphous ones were 1 from NEP89 and 5 from the NEP fitted to PBEsol. VASP, in r²SCAN+rVV10 without spin, then relaxed each glass's atoms at 0 K. Springs hindered gas molecules from forming while it was hot. The density is an input. So fast a quench leaves far more dangling bonds than a real film has, and the composition may really crystallise or unmix.", "cell": "Number 2 of 6. One cell's values scatter about the glass's.", "atoms_in_the_cell": {"C": 17, "N": 18, "Si": 65}, "structure": {"method": "A learned potential's quench, last relaxed in r²SCAN+rVV10 by our DFT code.", "cubic_cell_side_angstrom": 11.484, "positions_angstrom": {"C": [[3.78, 3.91, 5.53], [6.44, 5.92, 1.56], [5.71, 3.64, 0.41], [10.05, 2.29, 3.16], [7.6, 4.02, 3.42], [2.08, 1.86, 7.09], [6.82, 8.49, 5.97], [2.54, 1.66, 4.11], [11.13, 0.61, 8.79], [3.37, 1.67, 1.1], [1.1, 3.54, 2.19], [4.21, 6.85, 6.91], [11.24, 0.66, 5.43], [5.15, 6.3, 4.17], [2.79, 4.54, 8.23], [9.11, 4.07, 0.72], [2.07, 10.62, 6.99]], "N": [[1.87, 2.15, 9.94], [0.82, 0.55, 2.31], [3.97, 4.1, 2.68], [4.14, 9.12, 5.02], [8.48, 6.53, 7.81], [1.41, 11.31, 11.15], [2.01, 5.72, 3.96], [10.47, 5.17, 3.45], [8.07, 6.63, 4.01], [0.61, 3.53, 5.09], [0.04, 3.38, 8.44], [7.36, 5.36, 10.17], [10.96, 1.81, 0.18], [1.57, 10.15, 4.2], [10.15, 5.41, 9.84], [2.58, 9.93, 1.66], [9.0, 7.81, 10.29], [5.85, 4.64, 7.57]], "Si": [[1.36, 9.23, 2.72], [9.41, 2.5, 11.11], [10.42, 9.09, 2.07], [5.2, 10.37, 4.29], [8.95, 3.12, 6.69], [0.64, 4.58, 3.69], [9.29, 7.54, 0.55], [5.08, 7.64, 5.44], [9.26, 3.94, 2.69], [2.41, 9.48, 8.43], [11.42, 2.01, 1.9], [5.28, 2.67, 5.28], [1.66, 5.88, 8.18], [9.67, 6.28, 4.56], [8.58, 10.64, 1.78], [7.25, 1.31, 11.08], [2.83, 2.87, 11.14], [8.71, 6.27, 9.52], [8.68, 0.95, 3.3], [4.85, 3.5, 10.25], [6.6, 3.09, 7.16], [9.47, 5.47, 6.79], [6.72, 2.45, 3.41], [7.4, 7.9, 7.63], [10.61, 10.37, 9.33], [10.13, 2.31, 8.68], [4.69, 9.49, 9.14], [6.73, 9.45, 2.7], [7.82, 8.29, 4.4], [5.22, 7.37, 8.42], [3.08, 8.82, 0.37], [11.07, 5.04, 8.43], [5.88, 5.29, 9.23], [8.54, 9.23, 9.4], [6.1, 1.78, 9.08], [4.18, 4.95, 7.04], [10.67, 2.44, 5.01], [6.77, 5.65, 3.4], [4.8, 4.98, 1.37], [5.48, 9.14, 11.31], [10.39, 5.33, 0.09], [2.16, 0.11, 1.2], [1.27, 4.62, 0.62], [1.14, 0.36, 4.03], [4.07, 0.82, 4.76], [7.49, 10.53, 11.13], [6.84, 7.66, 1.12], [2.81, 2.74, 2.54], [1.22, 9.73, 10.42], [2.32, 7.03, 2.89], [7.3, 4.7, 0.35], [10.06, 8.78, 4.41], [2.5, 7.6, 7.01], [0.75, 0.51, 7.08], [2.46, 9.47, 5.53], [1.75, 3.02, 8.45], [3.4, 0.48, 6.93], [9.59, 11.06, 5.11], [5.47, 11.32, 7.93], [2.97, 6.43, 0.76], [2.2, 2.83, 5.52], [5.52, 1.97, 1.26], [0.57, 1.13, 10.41], [3.77, 5.09, 4.12], [6.86, 10.45, 6.06]]}}, "density": {"method": "It's an input.", "g_per_cm3": 2.5}, "pressure": {"method": "The static pressure at that density, in r²SCAN+rVV10 by our DFT code.", "known_error": "It was within 1.5 GPa of VASP's in 19 films. It depends on the quench, and isn't a prediction of a deposited film's stress.", "gpa": -3.5}, "thermal_conductivity": {"method": "Calculated by the harmonic theory of Allen and Feldman, in r²SCAN+rVV10 without spin, by our plane-wave PAW DFT code. That relaxed the cell's atoms again at its volume, to 0.003 eV/Å, and found its force constants by perturbation theory, at 500 eV and the k-point (¼, ¼, ¼). They were interpolated to 4×4×4 wavevectors. The long-ranged forces of the Born charges are left out in this cell, where the filled and empty levels at that k-point, which may be a defect's, lie within 0.5 eV, and the levels there are smeared by 0.05 eV. A mode's diffusivity sums its couplings to the others by the heat flux, and we gave that sum's delta function a Gaussian's standard deviation of 1.4 meV, which is four spacings of the lower half of the modes. The modes have Bose–Einstein statistics, and the structure is frozen at every temperature. Anharmonicity, the long free paths of sound waves, any electrons' heat and a film's interfaces are left out.", "known_error": "It failed its check, and can read far too low. For 17 films of silicon nitride, silicon and carbon at room temperature, it gave a median 0.7 of the measured value, and 0.4 to 1.0 for eight in ten. It told them apart no better than one constant does. Hydrogenated silicon came out at a third of the measured value, and a bulk diamond-like carbon at under a tenth. Three carbon films read 0.8 to 1.5 at room temperature, and 0.4 to 0.9 at 100 K.", "cautions": ["Some of these results are doubtful; see the notes after them."], "at_300_k_w_per_m_k": 0.865, "along_x_y_and_z_at_300_k_w_per_m_k": [0.841, 0.933, 0.821], "by_temperature_w_per_m_k": {"100 K": 0.42, "150 K": 0.612, "200 K": 0.735, "250 K": 0.813, "300 K": 0.865, "400 K": 0.926, "500 K": 0.959, "600 K": 0.978}, "notes_on_the_results": {"cautions": ["In this cell, halving or doubling the Gaussian changes the value at 100 K by 18%."]}}, "run_times": ["r²SCAN+rVV10 relaxation, perturbation theory and Allen–Feldman sums in our DFT code (100 atoms): 510 s on 16 vCPUs (AMD EPYC)."]}